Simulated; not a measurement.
{"fragment": "CH3CH(CH3)OH", "formula": "C3H8O", "covered_by": "(EtCp)*, 3 in the cell, or 1.9 a nm²", "abbreviations": {"EtCp": "ethylcyclopentadienyl, C7H9"}, "face": "Rh(111)", "about": "Part of a network of reactions for the thermal atomic layer deposition of Rh on itself. The slab was cut from the crystal at rev-vdW-DF2's lattice (a = 3.811 Å), and is 6.6 Å thick, with its lowest 50% of atoms held. In rev-vdW-DF2's tests of this slab with Cl, CO and an adatom, a finer k-mesh than the energies' moved an energy of adsorption by up to 0.01 eV (0.6%), a wider cell (where the site was the same) by 0.04 eV (2.1%), and more held layers by 0.06 eV (3.0%), where the percentages are of those energies' mean size. The clean slab has no moment in rev-vdW-DF2, but r²SCAN+rVV10 has a magnetic state that is 3 meV an atom lower, which isn't used.", "method": "Plane-wave PAW DFT in our DFT code. rev-vdW-DF2 made the structures and vibrations, from starts that learned potentials proposed, and r²SCAN+rVV10, optB88-vdW and RPBE are single points on those structures. optB88-vdW is close kin to rev-vdW-DF2, so their agreement shows little. RPBE has no dispersion, so it binds large fragments too weakly, to the slab and to each other. A star marks what is adsorbed. Energies are electronic, with no zero-point energy unless they say so. PET-MAD ran with D3 dispersion. The slab is Rh100, with its lowest 50 atoms held, in a cell of 1.57 nm² by 25 Å, with a dipole correction. Its k-mesh is 2×2 shifted for structures and 3×3 for energies, which are extrapolated from a Gaussian smearing of 0.2 eV. Each energy had a search for lower electronic states. rev-vdW-DF2's also tested for a magnet, and the other methods have spin only where it found one. In a bond or a structure the slab's atoms are marked (s) and the layer's (l), and z is from the slab's highest atom under the layer alone. Atoms count as bonded within 1.22 times the sum of their covalent radii plus 0.1 Å, and hollows of different stacking aren't told apart. Wavenumbers are with the slab held still, so by the reduced mass the stretch of a bond to one of its atoms is too low, by up to about half where that atom is much the lighter. The layer is held still too, so the stretch of a heavy atom's bond to one of its light atoms can be several times too low. The layer's copies are spectators, and whatever the equation names is added to them. Every structure has that same count, which stay whole on the slab but are arranged anew, and its energy is taken against the layer alone, as its own search arranged it, which needn't be the lowest way. What is added can squeeze the spectators into the rest of a small cell, which can cost more than on a wide face at this coverage. Only a metal atom that is added, bare or in a complex, may bond to spectators, and not if one of its ligands is their like. Any other bond to one counts as another species, and so as another step. Whether such a layer would form, or last at a process's temperature, isn't tested here.", "the_layer_alone_in_rev-vdW-DF2": {"copies_by_their_bonds": {"C to 1 Rh (×5)": 3}}, "known_errors": ["Against 9 binding energies of H, O and small molecules on Ru, Rh and Ir, derived from measurements, the mean absolute error was 0.33 eV (29% of the mean size) in rev-vdW-DF2, 0.49 (43%) in r²SCAN+rVV10, 0.33 (29%) in optB88-vdW and 0.29 (25%) in RPBE. In rev-vdW-DF2, all of them were too strong. RPBE's error is mostly that of NH₃ and two alkanes, which it binds too weakly or not at all. In rev-vdW-DF2, 7 differences between them of over 0.2 eV (0.61 on average) were 25% off, and 100% had the right sign. So rev-vdW-DF2 missed our pass mark (0.2 eV and 25%, with differences under 50% off and 85% right in sign). Trends between faces are barely tested. No measured case had a halogen, a precursor or a large ligand, or was on Mo or a compound.", "That check is of clean faces. Among spectators only two values were checked, water's binding among O on Ru and CO's barrier to burning among O on Rh (with 0.44 of a layer, against the measured 0.5), and the mean absolute error was 0.18 eV (20% of the mean size) in rev-vdW-DF2, 0.33 (37%) in r²SCAN+rVV10, 0.18 (21%) in optB88-vdW and 0.27 (30%) in RPBE. These are too few for a pass.", "A lower arrangement may exist. A fragment that is no step's reactant has seldom had such a start.", "Of 161 random states and tops on covered faces, a search twice as long from another seed found one lower by over 0.1 eV for 29 (18%), by 1.12 eV at most, and only a higher one for 25. It found one for 1 of the 2 that had none.", "In 14 random cases with no spin in the narrower cells, VASP's r²SCAN+rVV10 gave the saddles' heights over their two ends within 0.008 eV of this program's on average (1.0% of their mean size), and 0.04 eV at worst."], "search": "The learned potential PET-MAD relaxed 73 starts, and then 32 changes to the lowest. Another learned potential relaxed the lowest again. DFT relaxed 4 of the proposed structures.", "reaction": "CH3CH(CH3)OH(g) → CH3CH(CH3)OH*", "its_energy_eV": {"covered": {"rev-vdW-DF2": -0.68, "r²SCAN+rVV10": -0.8, "optB88-vdW": -0.83, "RPBE": 0.06, "range": "0.89 eV, 150% of their mean size (0.15 eV without RPBE)", "signs": "differ, but only by RPBE's"}, "clean": {"rev-vdW-DF2": -0.83, "r²SCAN+rVV10": -1.03, "optB88-vdW": -0.9, "RPBE": 0.06}}, "rise_from_the_clean_face_eV": {"rev-vdW-DF2": 0.14, "r²SCAN+rVV10": 0.23, "optB88-vdW": 0.07, "RPBE": 0.0, "range": "0.23 eV, 209% of their mean size (0.16 eV without RPBE)", "signs": "too near zero to tell"}, "in_rev-vdW-DF2": {"bonded": "no bond to the slab", "bonded_on_the_clean_face": "O to 1 Rh", "bonds_to_the_slab_Å": "none, and the nearest contact is 2.45 Å", "own_bonds_Å": {"C1–C5": 1.51, "C5–C7": 1.52, "C5–O11": 1.45}, "bader_charge_e": -0.02, "bader_charges_e": {"C1": 0.01, "C5": 0.45, "C7": 0.02, "O11": -1.04}, "work_function_eV": {"the_layer_alone": 3.77, "with_it": 3.67}, "wavenumbers_cm-1": "51 53 74 90 109 143 226 265 364 405 475 514 791 898 904 922 1056 1091 1142 1215 1303 1330 1352 1361 1416 1422 1438 1445 2754 2877 2933 2963 3001 3003 3007 3339", "to_the_nearest_spectators_Å": ["H10–H(l) 2.38", "O11–H(l) 2.55", "H3–H(l) 2.65"], "structure_Å": "C1 0.00 0.00 3.25; H2 0.51 0.70 3.93; H3 0.60 -0.10 2.33; H4 -0.05 -0.99 3.73; C5 -1.39 0.50 2.91; H6 -1.87 -0.22 2.20; C7 -2.28 0.67 4.13; H8 -2.43 -0.30 4.64; H9 -1.83 1.38 4.84; H10 -3.28 1.05 3.85; O11 -1.23 1.77 2.23; H12 -2.12 2.09 1.95; H(l) -4.92 1.87 2.33; H(l) 1.14 2.71 2.24; H(l) 1.84 -2.45 2.40"}, "notes": ["Some of the clean face's values are from a cell of another width.", "CH3CH(CH3)OH* is bound differently on the clean face (O to 1 Rh), so the two faces' values are of unlike states."], "run_times": ["a search for a fragment's layers with the learned potential PET-MAD (196 atoms): 5,414 s on 16 vCPUs (AMD EPYC).", "anneals by molecular dynamics, and relaxations with a learned potential, and not DFT (148 atoms): 151 s on one shared H100.", "relaxations with a learned potential, and not DFT, 2 runs (148 to 160 atoms): 2 s each on one shared H100.", "rev-vdW-DF2 relaxation of a slab in our DFT code, 8 runs (148 to 160 atoms): 196 to 813 s each on 16 vCPUs (AMD EPYC, Intel Xeon).", "rev-vdW-DF2 single point on a slab in our DFT code, with a search for lower electronic states, 4 runs (148 to 160 atoms): 108 to 1,848 s each on 16 vCPUs (AMD EPYC, Intel Xeon).", "a search for a fragment's poses with the learned potential PET-MAD (112 atoms): 1,099 s on 16 vCPUs (AMD EPYC).", "a search for a fragment's poses among spectators with the learned potential PET-MAD (160 atoms): 816 s on 16 vCPUs (Intel Xeon).", "r²SCAN+rVV10 single point on a slab in our DFT code, with a search for lower electronic states, 2 runs (148 to 160 atoms): 562 to 1,187 s each on 16 vCPUs (AMD EPYC, Intel Xeon).", "optB88-vdW single point on a slab in our DFT code, with a search for lower electronic states, 2 runs (148 to 160 atoms): 138 to 185 s each on 16 vCPUs (AMD EPYC).", "RPBE single point on a slab in our DFT code, with a search for lower electronic states, 2 runs (148 to 160 atoms): 84 to 149 s each on 16 vCPUs (AMD EPYC).", "rev-vdW-DF2 force constants of an adsorbate by finite differences in our DFT code, 2 runs (160 atoms): 1,528 to 1,710 s each on 16 vCPUs (AMD EPYC, Intel Xeon)."]}